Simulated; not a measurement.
{"material": "amorphous SiO₂/largely crystalline HfO₂ with an oxide layer of 50% Ga and 50% Lu", "family": "dipole layers between amorphous silica and largely crystalline hafnia", "design": {"dopant": "Ga", "codopant": "Lu", "share": 50}, "added_cations_1e14_per_cm2": {"Ga": 3.63, "Lu": 3.63}, "method": "Learned potentials made this structure. NEP89 quenched the two films, and PET-MAD relaxed them, and then, with every mass set to 25 u, melted the middle of the stack at 5000 K, held it at 3200 K for 4.5 ps, cooled it to 1400 K in 9 ps and then to 100 K, and relaxed it. r²SCAN at 500 eV (PAW, Γ point, dipole correction) then relaxed it for up to 12 steps, towards 0.12 eV/Å. Atoms tagged 0 stayed where the potentials put them, and those tagged 2 moved as one body. The undoped stacks' and crystalline oxides' values were calculated beforehand in the DFT code, with the same PAW files. A threshold shift is the vacuum step of a blank, which is the same stack with a layer of HfO₂, less this stack's.", "check_against_measurements": "This method missed its check: for six elements, differences between mean shifts were 0.32 V off, where 0.25 was allowed and predicting no change gives 0.44. That supports a large change's direction, and not its size. The other quantities are unchecked. No measured shift was compared for Ga. No measured shift was compared for Lu.", "limits": "There is no silicon channel, gate metal or fixed charge, and the layer was put at the interface by hand. The potentials have no explicit long-range electrostatics. PET-MAD's energies favour large dipoles more than r²SCAN's do, so it probably exaggerates differences between layers. The slab's free faces can set its gap. The melt's height is fixed by an assumed volume for each oxide, which the added thickness mostly repeats.", "note": "This is one small glass. Its step scatters from glass to glass by 0.6 to 1.2 V, depending on the layer, so only the mean of many is a prediction. A state's shares are as the DFT code divides it among the atoms, and another division would give other shares.", "zero_of_the_shifts": "The blank only adds HfO₂ to HfO₂, which should shift nothing, yet its vacuum step lies 0.26 ± 0.05 V from that of the stack with no layer, for an unknown cause. So the zero of these shifts is unsure by about that much, and those from the blank were mostly more negative than the measured ones.", "threshold_shift_of_all_cells_V": {"mean": 0.022, "standard_error": 0.071, "cells": 127, "mean_from_the_stack_with_no_layer": 0.288}, "r2SCAN": {"vacuum_step_hafnia_less_silica_eV": -0.578, "slab_gap_eV": 3.894, "highest_filled_state_shares": {"O": 0.95, "Si": 0.0, "Hf": 0.05, "Ga": 0.0, "Lu": 0.0}, "lowest_empty_state_shares": {"O": 0.57, "Si": 0.13, "Hf": 0.07, "Ga": 0.19, "Lu": 0.06}, "threshold_shift_V": -0.307, "largest_force_left_eV_per_angstrom": 0.093, "dopants": {"Ga": {"effective_coordination_number": 4.12, "oxygen_bond_angstrom": 1.869, "share_of_its_oxygens_on_Si": 0.56, "share_of_its_oxygens_on_Hf": 0.44}, "Lu": {"effective_coordination_number": 4.88, "oxygen_bond_angstrom": 2.181, "share_of_its_oxygens_on_Si": 0.65, "share_of_its_oxygens_on_Hf": 0.41}}, "Si_O_Si_bridges": 38, "oxygens_on_one_Si": 20, "O_O_bonds": 0}, "structure_from_the_learned_potentials": {"cell_angstrom": [10.5, 10.5, 29.0], "elements": "O Si O O O O Si O O O Si O O Si O O Si Si Si O O Si O O O Si Si O Si O O O Si O O Si Si O O Si O Si O Si O O O O Si Si O O Si O O Si O O Si O O O O O O O Si O O O Si O O O Hf O O O O O Hf O O Hf O O Hf O O O Hf O O O Hf O O O Hf O Hf O O O O O O O O O O O Hf O O Hf Hf Hf O O Hf O O Hf Hf Hf Hf Hf Hf Hf O O O Hf Hf Hf O O O O O O Hf O O Ga O Lu O O O O O O O O O Ga Lu Lu Ga Ga Lu O", "tags": "01001000101100110111010010110011010010011000100000010010000101110110111111221222111211221221211221211122211212222211212222212122211111112111121211111111111111111111", "positions_angstrom": [[7.891, 5.193, 6.571], [9.345, 1.564, 10.714], [6.822, 0.282, 8.301], [1.609, 0.13, 8.252], [2.05, 0.951, 10.463], [0.536, 1.276, 6.13], [8.693, 3.921, 7.235], [8.406, 7.182, 8.272], [3.482, 9.799, 12.174], [0.491, 7.145, 8.165], [8.406, 5.068, 10.186], [7.862, 1.755, 10.097], [2.058, 3.404, 5.621], [9.74, 7.282, 9.211], [9.673, 6.101, 10.309], [6.833, 8.694, 10.199], [4.563, 2.6, 8.51], [3.228, 8.928, 16.376], [2.896, 3.985, 15.159], [7.051, 5.983, 10.007], [5.439, 8.671, 8.004], [9.751, 9.092, 11.675], [3.94, 5.146, 5.483], [1.858, 6.798, 5.892], [2.889, 5.354, 10.189], [4.308, 0.776, 6.181], [6.279, 7.207, 10.689], [0.551, 8.764, 12.579], [6.03, 9.64, 9.155], [7.02, 7.79, 6.098], [4.243, 0.929, 13.87], [2.442, 5.355, 14.412], [7.302, 1.797, 8.567], [9.831, 8.629, 10.12], [4.41, 7.724, 5.737], [0.564, 7.515, 6.568], [7.192, 8.186, 13.372], [9.622, 7.086, 5.941], [4.414, 2.258, 5.432], [3.541, 4.152, 11.075], [9.509, 0.205, 11.628], [1.221, 1.483, 9.054], [6.127, 2.892, 8.608], [3.434, 6.524, 6.218], [2.129, 2.614, 14.679], [3.928, 3.719, 7.555], [5.436, 10.142, 5.824], [4.317, 1.161, 7.773], [8.194, 6.815, 6.692], [3.628, 3.622, 5.966], [8.135, 2.38, 7.283], [2.902, 6.398, 19.899], [0.884, 2.815, 6.55], [3.536, 6.479, 7.828], [10.155, 1.405, 9.312], [1.424, 10.497, 6.63], [8.848, 4.271, 8.796], [2.868, 0.084, 5.893], [5.616, 8.594, 6.388], [8.098, 4.268, 11.508], [0.703, 9.109, 6.311], [6.385, 7.2, 12.321], [2.683, 3.144, 12.026], [4.789, 10.368, 10.018], [10.112, 3.799, 6.462], [3.978, 2.854, 9.991], [3.385, 6.754, 9.441], [1.507, 2.741, 8.067], [4.768, 7.107, 10.194], [8.638, 8.424, 12.648], [3.415, 10.037, 13.782], [2.494, 8.089, 9.728], [1.407, 3.955, 19.14], [6.06, 8.47, 19.214], [9.973, 0.655, 22.038], [8.226, 10.039, 21.751], [9.12, 3.632, 19.431], [6.474, 9.717, 23.563], [8.224, 7.316, 21.559], [8.221, 2.066, 21.552], [10.127, 4.837, 18.358], [6.621, 1.767, 15.464], [10.098, 0.934, 19.851], [4.723, 8.57, 23.14], [9.929, 6.382, 19.86], [8.656, 1.188, 17.582], [1.222, 8.571, 23.144], [1.222, 4.793, 21.754], [6.791, 3.011, 17.99], [4.722, 10.04, 21.748], [8.222, 3.317, 23.138], [6.449, 6.014, 19.921], [8.224, 4.791, 21.752], [7.682, 4.379, 14.771], [7.95, 7.324, 19.399], [2.974, 2.024, 23.507], [2.978, 7.276, 23.516], [3.887, 8.35, 17.754], [6.473, 5.904, 22.042], [0.794, 1.56, 17.641], [0.442, 8.627, 14.588], [9.693, 4.319, 16.494], [4.721, 4.792, 21.752], [6.47, 7.276, 23.511], [6.472, 2.025, 23.505], [2.089, 4.377, 16.577], [1.991, 7.953, 15.763], [4.719, 7.317, 21.556], [1.113, 9.193, 18.812], [4.721, 2.066, 21.552], [9.969, 2.023, 23.51], [1.222, 10.041, 21.751], [2.972, 0.655, 22.036], [1.22, 7.319, 21.561], [0.985, 6.381, 17.721], [8.019, 2.03, 19.284], [8.224, 8.569, 23.142], [8.504, 5.915, 15.705], [2.972, 9.717, 23.564], [1.219, 2.068, 21.554], [4.721, 3.317, 23.137], [9.974, 9.716, 23.567], [9.97, 7.274, 23.52], [10.033, 10.25, 18.131], [9.972, 5.907, 22.045], [1.202, 7.401, 19.43], [1.221, 3.319, 23.14], [6.475, 0.654, 22.036], [2.972, 5.907, 22.044], [1.264, 1.12, 15.779], [1.814, 10.384, 14.086], [4.472, 5.389, 17.955], [6.466, 0.744, 19.91], [5.24, 2.426, 16.981], [4.933, 10.222, 19.148], [4.756, 6.851, 19.204], [6.472, 4.465, 23.565], [8.762, 8.95, 18.74], [3.09, 0.543, 19.884], [5.173, 0.505, 17.446], [7.506, 7.348, 14.721], [9.972, 4.464, 23.568], [1.676, 1.929, 19.382], [2.971, 4.465, 23.567], [10.176, 1.762, 14.634], [1.47, 6.087, 15.874], [8.368, 6.232, 17.706], [8.581, 2.549, 15.851], [10.395, 9.899, 16.005], [3.515, 2.615, 18.244], [10.084, 2.665, 11.584], [6.26, 1.933, 12.56], [2.648, 10.401, 16.604], [4.422, 3.598, 15.482], [4.018, 9.02, 14.901], [10.306, 6.749, 15.083], [4.888, 4.491, 11.846], [2.972, 9.696, 10.345], [6.64, 4.006, 12.88], [1.037, 1.987, 12.814], [2.994, 4.392, 18.205], [6.142, 0.803, 14.043], [4.405, 1.426, 11.684], [6.51, 9.605, 13.611]]}, "structure_after_r2SCAN": {"cell_angstrom": [10.5, 10.5, 29.0], "elements": "O Si O O O O Si O O O Si O O Si O O Si Si Si O O Si O O O Si Si O Si O O O Si O O Si Si O O Si O Si O Si O O O O Si Si O O Si O O Si O O Si O O O O O O O Si O O O Si O O O Hf O O O O O Hf O O Hf O O Hf O O O Hf O O O Hf O O O Hf O Hf O O O O O O O O O O O Hf O O Hf Hf Hf O O Hf O O Hf Hf Hf Hf Hf Hf Hf O O O Hf Hf Hf O O O O O O Hf O O Ga O Lu O O O O O O O O O Ga Lu Lu Ga Ga Lu O", "tags": "01001000101100110111010010110011010010011000100000010010000101110110111111221222111211221221211221211122211212222211212222212122211111112111121211111111111111111111", "positions_angstrom": [[7.891, 5.193, 6.571], [9.377, 1.616, 10.608], [6.822, 0.282, 8.301], [1.609, 0.13, 8.252], [2.036, 0.982, 10.455], [0.536, 1.276, 6.13], [8.693, 3.921, 7.235], [8.406, 7.182, 8.272], [3.5, 9.785, 12.087], [0.491, 7.145, 8.165], [8.385, 5.065, 10.186], [7.869, 1.764, 10.085], [2.058, 3.404, 5.621], [9.74, 7.282, 9.211], [9.64, 6.122, 10.327], [6.853, 8.696, 10.172], [4.563, 2.6, 8.51], [3.111, 8.968, 16.196], [2.88, 4.088, 14.875], [7.026, 5.966, 9.946], [5.439, 8.671, 8.004], [9.824, 9.176, 11.589], [3.94, 5.146, 5.483], [1.858, 6.798, 5.892], [2.842, 5.385, 10.143], [4.308, 0.776, 6.181], [6.296, 7.204, 10.65], [0.686, 8.769, 12.332], [6.03, 9.64, 9.155], [7.02, 7.79, 6.098], [4.206, 0.937, 13.796], [2.355, 5.416, 14.103], [7.302, 1.797, 8.567], [9.752, 8.675, 10.057], [4.41, 7.724, 5.737], [0.564, 7.515, 6.568], [7.26, 8.289, 13.315], [9.622, 7.086, 5.941], [4.414, 2.258, 5.432], [3.526, 4.212, 11.038], [9.623, 0.304, 11.585], [1.221, 1.483, 9.054], [6.127, 2.892, 8.608], [3.434, 6.524, 6.218], [2.11, 2.675, 14.527], [3.928, 3.719, 7.555], [5.436, 10.142, 5.824], [4.317, 1.161, 7.773], [8.194, 6.815, 6.692], [3.628, 3.622, 5.966], [8.135, 2.38, 7.283], [2.795, 6.496, 19.648], [0.884, 2.815, 6.55], [3.536, 6.479, 7.828], [10.137, 1.347, 9.202], [1.424, 10.497, 6.63], [8.848, 4.271, 8.796], [2.868, 0.084, 5.893], [5.616, 8.594, 6.388], [8.043, 4.275, 11.509], [0.703, 9.109, 6.311], [6.571, 7.232, 12.26], [2.696, 3.191, 11.981], [4.776, 10.362, 9.977], [10.112, 3.799, 6.462], [3.968, 2.896, 9.969], [3.385, 6.773, 9.431], [1.507, 2.741, 8.067], [4.759, 7.139, 10.212], [8.81, 8.618, 12.776], [3.373, 10.048, 13.678], [2.483, 8.104, 9.671], [1.368, 4.027, 18.87], [5.957, 8.591, 18.967], [9.857, 0.774, 21.769], [8.109, 10.158, 21.482], [9.125, 3.669, 19.208], [6.357, 9.836, 23.294], [8.108, 7.435, 21.29], [8.105, 2.185, 21.282], [10.063, 4.939, 18.151], [6.61, 1.929, 15.203], [9.992, 1.0, 19.586], [4.606, 8.689, 22.871], [9.839, 6.499, 19.614], [8.54, 1.303, 17.334], [1.106, 8.69, 22.874], [1.105, 4.912, 21.484], [6.685, 3.158, 17.784], [4.606, 10.159, 21.479], [8.106, 3.436, 22.868], [6.358, 6.132, 19.66], [8.107, 4.91, 21.482], [7.642, 4.484, 14.646], [7.847, 7.432, 19.156], [2.858, 2.143, 23.238], [2.861, 7.395, 23.247], [3.751, 8.427, 17.584], [6.356, 6.024, 21.773], [0.667, 1.654, 17.386], [0.317, 8.689, 14.341], [9.707, 4.405, 16.277], [4.604, 4.911, 21.483], [6.353, 7.396, 23.242], [6.355, 2.144, 23.236], [2.131, 4.522, 16.308], [1.882, 8.029, 15.538], [4.602, 7.436, 21.287], [0.977, 9.294, 18.535], [4.604, 2.185, 21.282], [9.853, 2.142, 23.241], [1.106, 10.16, 21.482], [2.856, 0.774, 21.767], [1.103, 7.438, 21.292], [0.909, 6.46, 17.475], [7.906, 2.153, 19.028], [8.108, 8.688, 22.873], [8.484, 5.998, 15.545], [2.855, 9.836, 23.294], [1.103, 2.187, 21.284], [4.605, 3.436, 22.868], [9.858, 9.835, 23.298], [9.854, 7.393, 23.25], [9.89, 10.327, 17.845], [9.856, 6.026, 21.776], [1.108, 7.513, 19.163], [1.104, 3.438, 22.87], [6.358, 0.773, 21.766], [2.855, 6.026, 21.775], [1.225, 1.182, 15.584], [1.768, 10.422, 13.901], [4.418, 5.493, 17.729], [6.359, 0.858, 19.647], [5.188, 2.558, 16.712], [4.837, 10.351, 18.858], [4.655, 6.965, 18.976], [6.355, 4.584, 23.296], [8.594, 9.028, 18.365], [2.971, 0.679, 19.603], [5.138, 0.623, 17.157], [7.498, 7.518, 14.699], [9.856, 4.583, 23.298], [1.5, 2.006, 19.15], [2.854, 4.584, 23.298], [10.141, 1.841, 14.4], [1.412, 6.15, 15.612], [8.314, 6.269, 17.519], [8.591, 2.65, 15.626], [10.309, 9.977, 15.757], [3.472, 2.695, 17.891], [10.165, 2.785, 11.33], [6.166, 1.969, 12.386], [2.572, 10.456, 16.414], [4.437, 3.734, 15.118], [3.982, 9.023, 14.777], [10.255, 6.8, 14.84], [4.856, 4.65, 11.77], [2.956, 9.689, 10.308], [6.516, 4.019, 12.861], [1.002, 2.029, 12.662], [2.959, 4.466, 17.966], [6.109, 0.853, 13.883], [4.319, 1.423, 11.602], [6.498, 9.679, 13.406]]}, "run_times": ["melt and quench of 2 cells with the learned potential PET-MAD, 64 runs (164 atoms): 2,019 to 6,539 s each on 4 vCPUs (AMD EPYC, Intel Xeon).", "r²SCAN relaxation, 128 runs (164 atoms): 152 to 1,283 s each on 16 vCPUs (AMD EPYC, Intel Xeon).", "HSE06 single point, 3 runs (164 atoms): 629 to 732 s each on 16 vCPUs (AMD EPYC)."]}